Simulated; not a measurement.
{"formula": "LaP5", "space_group": "P2_1/m", "property": "effective masses", "method": {"name": "r²SCAN without spin–orbit coupling or phonons, as the bare bands' conductivity masses, averaged over each edge's carriers at 300 K", "program": "The DFT code and BoltzTraP2 26.3.1"}, "notes": ["A carrier's mass is the harmonic mean over directions.", "The distance to the next band is the least at one k-point, among the states within 0.1 eV of the edge.", "Coordinates of k are in the reciprocal axes of the conventional cell.", "The remaining notes are on the crystal's structure and ground state.", "A crystal with this formula and space group has been made, but this one began from another, predicted structure, and needn't have the same arrangement of atoms."], "caution": "Some of these results are doubtful; see the notes after them.", "values": {"electron_mass_mₑ": 0.52, "electron_masses_by_direction_mₑ": {"at 10° from [101]": 0.3, "at 4° from [10−1]": 0.68, "along b": 1.1}, "electron_density_of_states_mass_mₑ": 0.66, "effective_density_of_conduction_states_at_300_K_per_cm3": 1.4e+19, "conduction_bottom_at": "zone-boundary point k = (0, 0, 0.5)", "distance_to_the_next_conduction_band_eV": 0.67, "hole_mass_mₑ": 0.79, "hole_masses_by_direction_mₑ": {"at 8° from a": 0.49, "along b": 0.64, "at 8° from the normal to the ab plane": 5.2}, "hole_density_of_states_mass_mₑ": 1.1, "effective_density_of_valence_states_at_300_K_per_cm3": 2.9e+19, "valence_top_at": "zone-boundary point k = (0.5, 0, 0)", "distance_to_the_next_valence_band_eV": 0.25}, "structure": {"cell": {"a": 5.065, "b": 9.698, "c": 5.564, "beta": 103.58}, "sites": [["La", "2e", 0.0239, 0.25, 0.3619], ["P", "2e", 0.3001, 0.25, 0.9193], ["P", "4f", 0.2983, 0.5355, 0.3953], ["P", "4f", 0.3837, 0.589, 0.0445]], "relaxed_in": "r²SCAN", "starting_structure": "a calculated one from the Alexandria database"}, "ground_state": {"method": "r²SCAN", "program": "dft", "energy_above_hull_meV_per_atom": 0, "magnetic_order": "none"}, "notes_on_the_results": {"notes": ["The gap of these bands, 0.10 eV, is well under HSE06's with spin–orbit coupling, 0.45, so their edges may be other states than the real ones, or have other shapes.", "The remaining notes are on the crystal's structure and ground state.", "In r²SCAN, a gap as narrow as this crystal's is often half the real one, or less."], "on_the_method": {"known_error": "These bands' gap is far from HSE06's, which our tests don't cover, and a light band's mass can then be off by a factor of two or more."}}, "run_times": {"this_property": ["r²SCAN single point with band energies, 6 runs (12 atoms, 84 k-points): from 9 s (bands at 72 k-points) to 26 s (bands at 320 k-points) on 16 vCPUs (AMD EPYC), summing to 1.9 min.", "BoltzTraP2, band interpolation and Boltzmann transport (12 atoms, 4 bands, 676 irreducible k-points): 32 s on 4 vCPUs (AMD EPYC).", "Together these used 32 vCPU-minutes."]}}